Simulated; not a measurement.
{"formula": "Mg2Pt", "space_group": "I4/mcm", "property": "dilute substitutional solute", "of": {"solute": "Ni"}, "method": {"name": "r²SCAN supercell, relaxed in a fixed cell and corrected for its strain", "program": "dft", "known_error": "In pure non-magnetic metals, plain r²SCAN missed 22 measured heats of solution by 0.13 eV on average and up to 0.5, 32 changes of volume by 0.6 Å³ and up to 3.8, with transition metals' the worst, and 18 bindings with a vacancy by 0.07 eV and up to 0.2, and all three heats at saturation were 0.3 to 0.7 eV too high; no compound was checked."}, "notes": ["One atom of Ni took the place of one of Pt or Mg in a supercell of 48 atoms that repeats every 10.6 Å, and the atoms were relaxed in the fixed cell. Each of two unlike sites was calculated.", "The values leave out spin–orbit coupling."], "structure": {"cell": {"a": 6.314, "c": 5.643}, "sites": [["Mg", "8h", 0.1829, 0.6829, 0], ["Pt", "4a", 0, 0, 0.25]], "relaxed_in": "r²SCAN", "starting_structure": "a calculated one from the Materials Project"}, "values": {"replaces": "Pt", "heat_of_solution_from_its_element_eV": 0.12, "chemical_potential_of_the_replaced_atom_for_that_heat_from_its_element_eV": -1.69, "heat_of_solution_at_saturation_eV": 0.24, "change_of_volume_Å3_per_solute_atom": -5.9}, "ground_state": {"method": "r²SCAN", "program": "dft", "energy_above_hull_meV_per_atom": 0, "magnetic_order": "none"}, "notes_on_the_results": {"notes": ["Its heat of solution on Pt is 0.12 eV, counted from ferromagnetic fcc Ni (space group Fm-3m). That is for the growth of the host that favours the solute most, with a chemical potential, counted from the element at 0 K, of −1.69 eV for Pt, in equilibrium with solid Mg₃Pt from the Materials Project. The heat would be 1.12 eV on Mg, in the growth that favours each. So those differences needn't be site preferences. The Ni prefers the site of Pt to that of Mg by 1.07 eV where the host is grown poorest in Pt, and the site of Pt to that of Mg by 0.85 eV where it is poorest in Mg. At saturation the heat on Pt is 0.24 eV, with chemical potentials, counted from the elements at 0 K, of −0.12 eV for Ni and −1.69 eV for Pt, in equilibrium with solid Mg₃Pt from the Materials Project and solid MgNi₂ from the Materials Project. The higher the heat at saturation, the less dissolves.", "With the Ni on Pt, relaxing moves the nearest atoms: 8 Mg by 0.02 Å inwards; 2 Pt by 0.09 Å inwards. The Ni stays on the site, and as nearest neighbours has 8 Mg at 2.69 Å and 2 Pt at 2.73 Å. By the cell's stress and the host's bulk modulus, each atom of Ni would shrink the crystal by 5.9 Å³, or 31% of a mean atom's volume. The Ni has next to no moment.", "On Mg the Ni would change the volume by −5.9 Å³, ends 0.60 Å off the site, and has 4 Pt at 2.63 Å and 4 Mg at 2.71 to 2.76 Å.", "No site between the atoms was calculated. Each cell was relaxed again after the Ni had been pushed 0.3 Å off its place, so that no symmetry could hold it. That gained no more than 0.02 eV. A lower form may still have been missed. Zero-point motion and the entropy of vibrations are left out."]}, "run_times": {"this_property": ["Choice of a supercell: 3 s on 16 vCPUs (AMD EPYC).", "r²SCAN single point, 3 runs (6 atoms, 1,536 k-points): 15 to 17 s each on 4 vCPUs (Intel Xeon), summing to 48 s.", "r²SCAN single point, 4 runs (48 atoms): from 53 s (3×3×3 k-mesh, spin-polarised) to 3.0 min (192 k-points) on 16 vCPUs (Intel Xeon), summing to 8.8 min.", "r²SCAN relaxation in a fixed cell, 10 runs (48 atoms, 3×3×3 k-mesh): from 26 s (3 steps) to 6.7 min (spin-polarised, 8 steps) on 16 vCPUs (Intel Xeon), summing to 23 min.", "Together these used 8.4 vCPU-hours.", "Its runs, timed or not, include those on the perfect crystal, but not any shared ones behind its elements' energies and its competing phases."]}}